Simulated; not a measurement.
{"formula": "LiBe2AlS4", "space_group": "I-42m", "property": "relaxed structure and formation energy", "method": {"name": "r²SCAN", "program": "dft", "known_error": "On compounds other than oxides and halides in our tests, it missed measured formation enthalpies by 0.06 eV per atom and volumes by 1.6% on average. Its competing phases and elements may have used any of our builds. Put on one zero, their energies agreed within 0.13 meV per atom in nine of ten, but about one magnetic run in fifty ended in another state."}, "notes": ["A learned potential took the relaxation's first steps, and DFT finished it. No distortion of lower symmetry was looked for, except any that an order of spins or orbitals brings, so the crystal may be unstable against one.", "The hull is built from a list of measured and predicted phases of these elements, in the same method. Most of those were relaxed by a learned potential and then loosely by DFT, which in a few left the potential's cell as it was.", "The formation energy is relative to bcc Li, hcp Be, fcc Al and orthorhombic S₈.", "Our list of phases has no other structure of this formula, so none was compared.", "The gap in r²SCAN is typically 20 to 30% too narrow, by our tests."], "values": {"formation_energy_eV_per_atom": -1.293, "energy_above_hull_meV_per_atom": 56, "cohesive_energy_eV_per_atom": 4.37, "band_gap_eV": 3.7, "gap_is_direct": true, "least_direct_gap_eV": 3.7, "density_g_per_cm3": 2.24, "volume_Å3_per_atom": 16.73, "magnetic_order": "none", "dimensions_of_bonding": 3, "is_polar": false, "nearest_neighbours_Å": {"Be–S": 2.15, "Al–S": 2.25, "Li–S": 2.32}, "neighbours": {"Li": "4 S at 2.32 Å [LiS₄ tetrahedron, angles 105 to 112°]", "Be": "4 S at 2.15 Å [BeS₄ tetrahedron, angles 107 to 114°]", "Al": "4 S at 2.25 Å [AlS₄ tetrahedron, angles 103 to 113°]", "S": "2 Be at 2.15 Å, 1 Al at 2.25 Å and 1 Li at 2.32 Å"}, "shortest_distances_of_other_pairs_Å": {"Li–Al": 3.61, "Be–Be": 3.61, "Li–Be": 3.62, "Be–Al": 3.62}, "lowest_mixture_of_other_formulas": [{"formula": "BeS", "space_group": "F-43m", "share_of_atoms": 0.5, "formation_energy_eV_per_atom": -1.222, "structure_is_from": "the Materials Project"}, {"formula": "LiAlS2", "space_group": "Pna2_1", "share_of_atoms": 0.5, "formation_energy_eV_per_atom": -1.475, "structure_is_from": "the Materials Project"}], "energy_above_that_mixture_meV_per_atom": 56}, "structure": {"cell": {"a": 5.103, "c": 10.278}, "sites": [["Li", "2a", 0, 0, 0], ["Be", "4d", 0, 0.5, 0.25], ["Al", "2b", 0, 0, 0.5], ["S", "8i", 0.2441, 0.2441, 0.3632]], "relaxed_in": "r²SCAN", "before_relaxation": {"source": "a calculated one from the Alexandria database", "space_group": "I-42m", "cell": {"a": 5.12, "c": 10.329}, "sites": [["Li", "2a", 0, 0, 0], ["Be", "4d", 0, 0.5, 0.25], ["Al", "2b", 0, 0, 0.5], ["S", "8i", 0.2442, 0.2442, 0.3625]]}}, "notes_on_the_results": {"notes": ["Through its 4 S, Li shares corners with 8 Be and 4 Al. Through its 4 S, Be shares corners with 4 Li, 4 Be (Be–S–Be 114°) and 4 Al. Through its 4 S, Al shares corners with 4 Li and 8 Be.", "No moments survive from a start with parallel spins.", "The band gap is direct, at Γ."]}, "run_times": {"relaxation_and_ground_state": ["The learned potential PET-MAD, first guess at the structure, which DFT may not use (8 atoms): 14 s on 4 vCPUs (Intel Xeon).", "r²SCAN single point, 2 runs (8 atoms): 7 s (75 k-points, spin-polarised) and 8 s (288 k-points) on 4 vCPUs (Intel Xeon).", "r²SCAN relaxation (8 atoms, 75 k-points, 5 steps): 7 s on 4 vCPUs (Intel Xeon).", "r²SCAN single point with band energies, 2 runs (8 atoms, 75 k-points): 6 s (bands at 3 k-points) and 11 s (bands at 55 k-points) on 4 vCPUs (Intel Xeon).", "Together these used 3.5 vCPU-minutes."]}}